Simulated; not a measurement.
{"formula": "MnCo4Al5", "space_group": "P4/mmm", "property": "magnetocrystalline anisotropy and orbital moments", "method": {"name": "r²SCAN with spin–orbit coupling, in the projected form, by second variation, summed by tetrahedra", "program": "dft", "known_error": "On 20 ferromagnetic metals in our tests, given their measured structures and orders, it had the measured easy direction for 16 and the anisotropy constant within a factor of two for 10, but another order can reverse its sign. r²SCAN has no unique form for spins that can tilt. On 60 random magnets with small cells, in the DFT code but with smearing, older PAW data and coarser k-meshes, the spin–orbit part in its multicollinear form, which we trust less, differed from the projected form's by a median of 21%, and had the other sign for 6. In the projected form, second variation came within 10% of self-consistent runs for 56 of the 58 of those that had both."}, "notes": ["The anisotropy is for 0 K, and includes the dipolar energy. We haven't tested the orbital moments against measurements.", "The remaining notes are on the crystal's structure and ground state.", "r²SCAN puts the magnetic metals Cr, Fe and Co too low in energy beside many of their compounds, so one that has been made can seem unstable, most of all where that element is among its competing phases.", "r²SCAN can give a metal moments that are too large, or that the real one lacks, and can choose the wrong order."], "structure": {"cell": {"a": 2.855, "c": 14.416}, "sites": [["Mn", "1a", 0, 0, 0], ["Co", "2g", 0, 0, 0.2081], ["Co", "2g", 0, 0, 0.403], ["Al", "1d", 0.5, 0.5, 0.5], ["Al", "2h", 0.5, 0.5, 0.1136], ["Al", "2h", 0.5, 0.5, 0.306]], "relaxed_in": "r²SCAN", "starting_structure": "a calculated one from the Alexandria database"}, "values": {"anisotropy_constant_MJ_per_m3": -0.0079, "anisotropy_energy_meV_per_magnetic_atom": -0.0012, "easy_plane_at_right_angles_to": "c", "direction_is_clear_of_the_k_point_error": false, "orbital_moments_μB": {"spins along c": {"Mn": 0.025, "Co1": 0.017, "Co2": 0.015}, "spins along a": {"Mn": 0.015, "Co1": 0.025, "Co2": 0.019}}}, "ground_state": {"method": "r²SCAN", "program": "dft", "energy_above_hull_meV_per_atom": 10, "magnetic_order": "antiferromagnetic"}, "notes_on_the_results": {"notes": ["In the calculated order, spins are opposed in all of the Co2–Co2 pairs at 2.80 Å and in all of the Co1–Co2 pairs at 2.81 Å. An element's sites are numbered as they come in the structure. The real crystal's pattern can be another.", "Spin–orbit coupling is added to the collinear state by second variation. In r²SCAN the spin moments within atomic spheres are Mn ±2.77, Co1 ±0.70, Co2 ±0.57 μB. The magnetic atoms are taken to be those of Mn, Co1 and Co2.", "The spins come out lying in the plane at right angles to c. Along c they cost 0.0012 meV per magnetic atom more, so K = −0.0079 MJ/m³, to within about 0.0125 from the k-points and how they are summed. K is too near its error, so which direction is easier isn't settled.", "In meV per magnetic atom, the energy along a less that along c is made of +0.0265 from spin–orbit coupling in second variation with smearing, −0.0017 from removing the smearing and −0.0260 from the dipolar fields between the atoms (without a sample's shape). Half the change in each element's spin–orbit energy is Mn +0.0382, Co −0.0127, Al +0.0008. That splits what two elements cause together equally between them, and would add up to the first part if second order were exact.", "Orbital moments are means over a site's atoms, projected on orthogonalised (Löwdin) atomic orbitals, in second variation, and positive where parallel to the atom's spin.", "The dipolar part is summed over the spin density of the run without spin–orbit coupling. It leaves out each atom's field on itself, taking an atom to be all the points that lie nearest to it. With touching spheres as the atoms, it would be −0.0251 meV per magnetic atom, in place of −0.0260.", "In its projected form, r²SCAN sees the spin density only along the direction that is being tested, so a tilt of the spins away from that direction has no exchange field.", "The finest k-mesh has 1,296 points. The directions' energies are summed on it by tetrahedra, which have no smearing but converge more slowly with the k-mesh. The density, the spin and orbital moments and the elements' shares have a Gaussian smearing of 0.1 eV. The PAW data and the cutoff, of 561 eV, are the defaults of the DFT code."]}, "run_times": {"this_property": ["r²SCAN single point (20 atoms, 162 k-points, spin-polarised): 46 s on 4 vCPUs (Intel Xeon).", "NumPy and SciPy, dipolar sum over the spin density: 19 s on 4 vCPUs (Intel Xeon).", "r²SCAN single point with force-theorem magnetic anisotropy, continued from the converged state, 2 runs (20 atoms, 162 k-points, spin-polarised): 3.9 min and 12 min (1,296-point k-mesh for the non-self-consistent bands) on 4 vCPUs (Intel Xeon).", "Together these used 69 vCPU-minutes."]}}